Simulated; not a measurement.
{"formula": "Ca4PdGe3", "space_group": "Pmm2", "property": "relaxed structure and formation energy", "method": {"name": "r²SCAN", "program": "dft", "known_error": "On alloys and other crystals with few anions or none in our tests, it missed measured formation enthalpies by 0.05 eV per atom and volumes by 1.5% on average. Its competing phases and elements may have used any of our builds. Put on one zero, their energies agreed within 0.13 meV per atom in nine of ten, but about one magnetic run in fifty ended in another state."}, "notes": ["A learned potential took the relaxation's first steps, and DFT finished it. No distortion of lower symmetry was looked for, except any that an order of spins or orbitals brings, so the crystal may be unstable against one.", "The hull is built from a list of measured and predicted phases of these elements, in the same method. Most of those were relaxed by a learned potential and then loosely by DFT, which in a few left the potential's cell as it was.", "In our tests the cohesive energies of 22 transition metals missed by 0.4 eV per atom on average, and a compound carries its elements' errors in proportion.", "The states at the Fermi level are averaged over about 0.1 eV.", "A label such as Ca1 counts that element's sites, in the structure's order.", "The formation energy is relative to fcc Ca, fcc Pd (ferromagnetic in r²SCAN, unlike the real metal; the moments lower that metal by about 10 meV per Pd atom) and diamond Ge.", "Our list of phases has no other structure of this formula, so none was compared."], "structure": {"cell": {"a": 4.091, "b": 4.528, "c": 10.722}, "sites": [["Ca", "1a", 0, 0, 0], ["Ca", "1b", 0, 0.5, 0.4945], ["Ca", "1c", 0.5, 0, 0.7176], ["Ca", "1d", 0.5, 0.5, 0.2208], ["Pd", "1a", 0, 0, 0.2938], ["Ge", "1b", 0, 0.5, 0.7812], ["Ge", "1c", 0.5, 0, 0.4236], ["Ge", "1d", 0.5, 0.5, 0.9311]], "relaxed_in": "r²SCAN", "before_relaxation": {"source": "a calculated one from the Alexandria database", "space_group": "Pmm2", "cell": {"a": 4.083, "b": 4.549, "c": 10.851}, "sites": [["Ca", "1a", 0, 0, 0], ["Ca", "1b", 0, 0.5, 0.4951], ["Ca", "1c", 0.5, 0, 0.7162], ["Ca", "1d", 0.5, 0.5, 0.2192], ["Pd", "1a", 0, 0, 0.2905], ["Ge", "1b", 0, 0.5, 0.7801], ["Ge", "1c", 0.5, 0, 0.426], ["Ge", "1d", 0.5, 0.5, 0.9307]]}}, "values": {"formation_energy_eV_per_atom": -0.719, "energy_above_hull_meV_per_atom": 66, "cohesive_energy_eV_per_atom": 3.73, "band_gap_eV": 0.0, "states_at_fermi_level_per_eV_per_atom": 0.56, "unenhanced_sommerfeld_coefficient_mJ_per_K2_per_mol_of_atoms": 1.33, "density_g_per_cm3": 4.05, "volume_Å3_per_atom": 24.82, "magnetic_order": "none", "dimensions_of_bonding": 3, "is_polar": true, "nearest_neighbours_Å": {"Pd–Ge": 2.47, "Ge–Ge": 2.6, "Ca–Ge": 3.07}, "neighbours": {"Ca1": "6 Ge (4 at 3.14 and 2 at 3.26 Å), 1 Pd at 3.15 Å and 6 Ca (2 at 3.65 and 4 at 3.86 Å)", "Ca2": "5 Ge (1 at 3.07 and 4 at 3.14 Å), 2 Pd at 3.12 Å and 6 Ca (2 at 3.58 and 4 at 3.88 Å)", "Ca3": "7 Ge (4 at 3.13, 1 at 3.15 and 2 at 3.22 Å) and 6 Ca (2 at 3.65 and 4 at 3.88 Å)", "Ca4": "3 Ge (1 at 3.11 and 2 at 3.14 Å), 4 Pd at 3.15 Å and 6 Ca (2 at 3.58 and 4 at 3.86 Å)", "Pd": "2 Ge at 2.47 Å (112° apart) and 7 Ca (2 at 3.12 and 5 at 3.15 Å)", "Ge1 and Ge3": "2 Ge at 2.60 Å (104° apart) and 7 Ca at 3.07 to 3.26 Å", "Ge2": "2 Pd at 2.47 Å (112° apart) and 7 Ca (6 at 3.14 and 1 at 3.15 Å)"}, "lowest_mixture_of_other_formulas": [{"formula": "Ca3Pd2Ge2", "space_group": "Pbcm", "share_of_atoms": 0.438, "formation_energy_eV_per_atom": -0.836, "structure_is_from": "Alexandria"}, {"formula": "CaGe", "space_group": "Cmcm", "share_of_atoms": 0.375, "formation_energy_eV_per_atom": -0.757, "structure_is_from": "the Materials Project"}, {"formula": "Ca2Ge", "space_group": "Pnma", "share_of_atoms": 0.188, "formation_energy_eV_per_atom": -0.723, "structure_is_from": "the Materials Project"}], "energy_above_that_mixture_meV_per_atom": 66}, "notes_on_the_results": {"notes": ["No lower state came from starting with parallel or opposed spins."]}, "run_times": {"relaxation_and_ground_state": ["The learned potential PET-MAD, first guess at the structure, which DFT may not use (8 atoms): 16 s on 4 vCPUs (AMD EPYC).", "r²SCAN single point, 9 runs (8 atoms): from 14 s (168 k-points, light settings) to 40 s (168 k-points, spin-polarised, light settings) on 4 vCPUs (AMD EPYC), summing to 4.3 min.", "r²SCAN single point, 2 runs (16 atoms, spin-polarised, light settings): 24 s (84 k-points) and 95 s (96 k-points) on 16 vCPUs (AMD EPYC).", "r²SCAN relaxation, 2 runs (8 atoms): 19 s (432 k-points, 5 steps) and 27 s (192 k-points, 6 steps) on 16 vCPUs.", "r²SCAN single point with band energies (8 atoms, 240 k-points, bands at 219 k-points): 15 s on 16 vCPUs (AMD EPYC).", "Together these used 66 vCPU-minutes."]}}